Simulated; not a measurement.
{"title": "InCH₃(g) → InCH₃*, on H-covered InP(001)-2×2", "sort": "adsorption of a growth species", "process": "epitaxy on InP from the vapour, or its doping, pretreatment or contamination", "equation": "InCH₃(g) → InCH₃*", "surface": "H-covered InP(001)-2×2: rows of P dimers. One atom of each dimer bears H. In the equation, * marks a group on the surface.", "molecules": ["monomethylindium"], "series": [{"series": "adsorption of a growth species, as the reaction changes (crystal: InP; face: (001)-2×2; cover: H)", "what_changes": "the reaction", "here": "InCH₃(g) → InCH₃*"}, {"series": "adsorption of a growth species, as the crystal changes (reaction: InCH₃(g) → InCH₃*; face: (001)-2×2; cover: H)", "what_changes": "the crystal", "here": "InP"}], "method": {"slab": "The slab has 7 atomic layers, and was built at the bulk's r²SCAN+rVV10 lattice constants. Its lowest two layers are held, as is the underside's ending of H on three dangling bonds in four. The top's reconstruction and cover were chosen, and weren't tested against others. For this record DFT relaxed all but the 28 held atoms of the slab's 72 (In₂₄P₃₂H₁₆), in a periodic cell of 11.77 by 11.77 Å at 90° (1.39 nm²) that is 27.5 Å high. Any DFT that went into making the slab beforehand, as for its lattice constants, was done in our DFT code, another plane-wave PAW code.", "dft": "Plane-wave PAW DFT in VASP 6.6.1, with a cutoff of 500 eV, a 2×2 mesh of k-points shifted from Γ by 0.5 and 0.5 of a step, Gaussian smearing of 0.02 eV and a dipole correction. Each gas is one molecule in a box, at the same cutoff. The PAW datasets are VASP's C_GW_new, H_GW, In_d and P_h, whose projectors are applied in real space on slabs. Structures were converged on r²SCAN+rVV10's own forces, to 0.03 eV/Å unless a doubt says otherwise, by our optimiser, in which a learned potential only chooses the next point. Each energy is then a single point from a fresh start, with its total moment held at a whole number. Where a closed shell on a slab had orbitals that polarise easily, or a narrow gap, a start with opposed moments was tried too, and a triplet if that won, if the gap was narrow or, in r²SCAN+rVV10, if one atom had filled and empty levels close together. A molecule with a small gap was tried at other total moments. Other methods began from r²SCAN+rVV10's moments, and on a slab kept an open shell's total. The lowest state is given, and that search can miss a lower one. The values in HSE06-D3(BJ), rev-vdW-DF2 and RPBE are such single points on r²SCAN+rVV10's structures, and not those methods' own minima or saddles. RPBE has no dispersion term, so can put a state that dispersion binds, as it does a large adsorbed molecule, far too high. Short launches in RPBE start each run, seed its spins, and print the charges of r²SCAN+rVV10's orbitals, which they then hold still. Their energies and forces, of which VASP can warn, aren't used.", "search": "Where a state's sites or forms were searched, that was done with the potential PET-MAD (PET-MAD-S 1.6, learned from r²SCAN without spin), with D3(BJ) added. DFT relaxed the lowest few, and its lowest is given, passing over any that were seen to have split or swapped atoms. A lower form may exist. Further starts, with the atom inside an opened dimer, were built by rule. The potential also began with the molecule inside the surface's bonds, and from the forms that like molecules took on like faces."}, "known_errors": ["This sort of step hasn't been checked against measurements. Where 17 of our saddles' energies from the gas were set against experiments, mostly for small molecules on silicon and metals, r²SCAN+rVV10 was off by 0.38 eV on average (70% of their mean size), and too low in 16. On the same structures the error was 0.30 eV (55%) in rev-vdW-DF2, 0.28 eV (51%) in RPBE. These checks, and any counts of repeated searches, are from calculations in our DFT code, another code. On our DFT code's structures for 81 cases, VASP's barriers and energies differed from that code's by a mean 0.016 eV in r²SCAN+rVV10 (1.4% of their mean size), by 0.009 eV or less in HSE06-D3(BJ) and RPBE (under 1%), and by 0.031 eV in rev-vdW-DF2 (3%). In the 38 quickest of 64 cases that were repeated whole, r²SCAN+rVV10's values differed by a median 0.013 eV (1%). But three of those searches ended with another path or site, and had values up to fourfold, or 1.5 eV, apart.", "In our DFT code, a finer k-mesh moved barriers and reaction energies by under 0.01 eV on average (under 1%), and by 0.17 eV at most.", "Energies are electronic ones, extrapolated to no smearing, with no zero-point, thermal or entropy terms and no spin–orbit coupling. They hold for this slab and coverage, and the slab's size wasn't varied for this case."], "doubts": ["Some of these results are doubtful; see the notes after them."], "values": [{"quantity": "adsorption energy", "definition": "The energy with the molecule in the lowest place that was found, less that of the surface and the molecule apart, so it's negative where it binds. No path from the gas was calculated. Forms in which its metal takes a lattice atom's site, or its ligand passes to the surface, can lie lower, and were passed over. Forms in which it takes a covering atom from the surface, which can lie lower, were passed over.", "eV": {"r²SCAN+rVV10": -2.19, "HSE06-D3(BJ)": -2.26, "rev-vdW-DF2": -1.82, "RPBE": -1.37}, "agreement": "The slab's 3 methods with dispersion agree on the sign, and span 0.44 eV, or 20% of r²SCAN+rVV10's value. RPBE, without dispersion, has the same sign as r²SCAN+rVV10."}], "notes": ["HSE06-D3(BJ)'s exact exchange is on VASP's coarser grid (PRECFOCK = Fast). "], "states": {"about": "All of these are r²SCAN+rVV10's, unless a key names another method. An atom's number is its place in the cell, and a bonded neighbour is any atom within about 1.3 times the sum of the covalent radii, which at a saddle can be a mere contact. A slab's gap and edges are those of the whole thin slab at its k-points, surface states and underside included, so they aren't the material's own. Those points omit Γ, so they can overstate even the slab's gap, and serve only to compare states. Where a molecule has no bound empty level, its LUMO is a state of its box. The dipole is the whole cell's, and is positive where its positive end is on top. Bader's charges are left out where their basins were doubtful, and on a slab with covalent bonds between like atoms, where their signs can mislead. Hirshfeld's are on another scale, and are usually several times smaller. ", "each": [{"state": "the surface", "formula": "In₂₄P₃₂H₁₆", "forms_relaxed_by_dft": 1, "gap_eV": {"r²SCAN+rVV10": 1.46, "HSE06-D3(BJ)": 1.89}, "band_edges_from_the_vacuum_eV": {"r²SCAN+rVV10": {"highest_filled": -5.05, "lowest_empty": -3.59}, "HSE06-D3(BJ)": {"highest_filled": -5.3, "lowest_empty": -3.4}}, "dipole_e_Å": -0.2}, {"state": "InCH₃ in the gas", "formula": "InCH₃", "bonded_neighbours_Å": {"In1": "C2 2.24", "C2": "H4 1.10, H5 1.10, H3 1.10, In1 2.24"}, "hirshfeld_charges_e": {"In1": 0.27, "C2": -0.3}, "homo_lumo_gap_eV": {"r²SCAN+rVV10": 2.74, "HSE06-D3(BJ)": 3.21}}, {"state": "InCH₃ on the surface", "formula": "In₂₅P₃₂CH₁₉", "forms_relaxed_by_dft": 12, "bonded_neighbours_Å": {"In73": "C74 2.16, P5 2.48, P4 2.54", "C74": "H76 1.09, H77 1.09, H75 1.09, In73 2.16"}, "hirshfeld_charges_e": {"In73": 0.4, "C74": -0.23}, "gap_eV": {"r²SCAN+rVV10": 1.6, "HSE06-D3(BJ)": 2.07}, "band_edges_from_the_vacuum_eV": {"r²SCAN+rVV10": {"highest_filled": -4.84, "lowest_empty": -3.23}, "HSE06-D3(BJ)": {"highest_filled": -5.12, "lowest_empty": -3.05}}, "dipole_e_Å": 0.0, "positions_Å": "P4 7.26 4.60 15.63; P5 4.24 7.63 15.95; In73 5.81 6.09 17.10; C74 6.14 5.91 19.22; H75 6.96 6.57 19.50; H76 5.24 6.22 19.77; H77 6.40 4.88 19.47"}]}, "notes_on_the_results": {"doubts": ["With the molecule on it, the slab's own P4–P5 parted, so the adsorption energy includes that opening."]}, "run_times": ["relaxations with the learned potential PET-MAD and D3(BJ), 2 runs (77 atoms): 118 to 346 s each on 8 vCPUs (AMD EPYC).", "r²SCAN+rVV10 relaxation in VASP, with the learned potential PET-MAD choosing the steps, 13 runs (72 to 77 atoms): 801 to 3,709 s each on 32 vCPUs (AMD EPYC, Intel Xeon).", "r²SCAN+rVV10 single point in VASP, after a rough start in RPBE, 13 runs (72 to 77 atoms): 412 to 4,848 s each on 32 vCPUs (AMD EPYC, Intel Xeon).", "rev-vdW-DF2 single point in VASP, after a rough start in RPBE, 2 runs (72 to 77 atoms): 350 to 376 s each on 32 vCPUs (AMD EPYC).", "RPBE single point in VASP, after a rough start in RPBE, 2 runs (72 to 77 atoms): 370 to 417 s each on 32 vCPUs (AMD EPYC, Intel Xeon).", "HSE06-D3(BJ) single point in VASP, after a rough start in RPBE, 2 runs (72 to 77 atoms): 4,193 to 6,044 s each on 32 vCPUs (AMD EPYC).", "r²SCAN+rVV10 relaxation of a molecule in VASP, with the learned potential PET-MAD choosing the steps (5 atoms): 297 s on 8 vCPUs (Intel Xeon).", "r²SCAN+rVV10 single point of a molecule in VASP, after a rough start in RPBE (5 atoms): 162 s on 8 vCPUs (AMD EPYC).", "rev-vdW-DF2 single point of a molecule in VASP, after a rough start in RPBE (5 atoms): 130 s on 8 vCPUs (AMD EPYC).", "RPBE single point of a molecule in VASP, after a rough start in RPBE (5 atoms): 64 s on 8 vCPUs (AMD EPYC).", "HSE06-D3(BJ) single point of a molecule in VASP, after a rough start in RPBE (5 atoms): 86 s on 8 vCPUs (AMD EPYC)."]}